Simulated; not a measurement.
{"title": "SiH₄(g) → SiH₃* + H*, at two bonded surface atoms (bare Ga and bare N) on GaN(11-20)", "sort": "dissociative adsorption", "process": "epitaxy on GaN from the vapour, or its doping, pretreatment or contamination", "equation": "SiH₄(g) → SiH₃* + H*", "surface": "GaN(11-20): the unreconstructed a-plane. It is clean. The site is two bonded surface atoms (Ga and N), which are bare. In the equation, * marks a group on the surface.", "molecules": ["silane"], "series": [{"series": "dissociative adsorption, as the face changes (reaction: SiH₄(g) → SiH₃* + H*; crystal: GaN; cover of the other sites: none)", "what_changes": "the face", "here": "(11-20), at two bonded surface atoms (bare Ga and bare N)"}, {"series": "dissociative adsorption, as the reaction changes (crystal: GaN; face: (11-20); cover of the other sites: none; at two bonded surface atoms (bare Ga and bare N))", "what_changes": "the reaction", "here": "SiH₄(g) → SiH₃* + H*"}, {"series": "dissociative adsorption, as the crystal changes (reaction: SiH₄(g) → SiH₃* + H*; face: (11-20); cover of the other sites: none; site: two bonded surface atoms)", "what_changes": "the crystal", "here": "GaN, at two bonded surface atoms (bare Ga and bare N)"}], "method": {"slab": "The slab has 5 atomic layers, and was built at the bulk's r²SCAN+rVV10 lattice constants. Its lowest layer is held, as is the underside's ending of H. The top's reconstruction and cover were chosen, and weren't tested against others. For this record DFT relaxed all but the 32 held atoms of the slab's 96 (Ga₄₀N₄₀H₁₆), in a periodic cell of 11.01 by 10.35 Å at 90° (1.14 nm²) that is 25 Å high.", "dft": "Plane-wave PAW DFT in our DFT code, with a cutoff of 510 eV (around which the plane waves fade out), a 2×2 mesh of k-points shifted from Γ by 0.5 and 0.5 of a step, Gaussian smearing of 0.02 eV and a dipole correction. Each gas is one molecule in a box, at the same cutoff. Structures were converged on r²SCAN+rVV10's own forces, to 0.03 eV/Å unless a doubt says otherwise, by our optimiser, in which a learned potential only chooses the next point. Each energy is then a single point with a search for lower electronic states, magnetic ones included. The values in HSE06-D3(BJ), rev-vdW-DF2, RPBE and ωB97M-V are such single points on r²SCAN+rVV10's structures, and not those methods' own minima or saddles. RPBE has no dispersion term, so can put a state that dispersion binds, as it does a large adsorbed molecule, far too high.", "search": "Paths were searched with the potential PET-MAD (PET-MAD-S 1.6, learned from r²SCAN without spin), with D3(BJ) added. From 2 choices of reacting atoms it relaxed 105 poses with the bonds half made, tried to climb from 17 of them to saddles, and drove the bonds from 10 other starts, and found 3 paths, repeats included. The choices were of these sorts: SiH₃ goes to the Ga atom and H to the N atom; SiH₃ goes to the N atom and H to the Ga atom. 2 of the lowest paths were then tried in DFT. The record gives one that runs downhill from the gas if there is one, and otherwise the lowest, preferring those without side reactions. Each saddle has a negative curvature in DFT, and was followed down on both sides. A lower path, or another reaction altogether, may exist. Any barrier between the gas and the path's start wasn't searched for in DFT.", "zero_point_terms": "They are harmonic, from the vibrations of 11 atoms at and around the reacting bonds, with all the others held. Each is for r²SCAN+rVV10's own states, and needn't suit a method whose value is between others.", "warnings": "The optimiser's points go through the program's interface for dynamics, which can warn of a trajectory's energy whenever the search jumps to an unrelated structure. A real change of electronic state at a given structure shows against its single point, and is then listed as a doubt."}, "known_errors": ["This sort of step missed our check against measurements. Against 3 measured activation energies of hydrides' and HCl's sticking on Si(001) and Ge(001), with zero-point terms added and the lowest of our mechanisms for each, r²SCAN+rVV10 was off by 0.33 eV on average (98% of their mean size), and too low in each. On the same structures the error was 0.26 eV (77%) in HSE06-D3(BJ), 0.21 eV (62%) in rev-vdW-DF2, 0.19 eV (57%) in RPBE. An apparent activation energy of sticking is only a rough measure of the saddle's energy from the gas.", "In 94 random steps of this kind, a second search with two to four times the tries found a path more than 0.1 eV lower, or one with no barrier, in 6, where barriers averaged 1.0 eV. Six slower ones hadn't ended, and neither search can find a mechanism that wasn't among its routes.", "On our structures, mostly of non-metals, VASP's single points repeated 133 of r²SCAN+rVV10's barriers to 0.008 eV on average (1% of their mean size), and 159 reaction energies to 0.012 eV (1%). A finer k-mesh moved such values by under 0.01 eV on average (under 1%), and by 0.17 eV at most.", "Energies are electronic ones, extrapolated to no smearing, with no zero-point, thermal or entropy terms and no spin–orbit coupling. They hold for this slab and coverage, and the slab's size wasn't varied for this case."], "reacting_bonds": {"site_and_mechanism": "SiH₃ goes to the N atom and H to the Ga atom", "bonds_to_form": ["Si97–N7", "H98–Ga10"], "bonds_to_break": ["Si97–H98"]}, "outcome": "One saddle was found on the path.", "values": [{"quantity": "barrier", "definition": "The energy of the saddle less that of the path's start.", "eV": {"r²SCAN+rVV10": 0.45, "HSE06-D3(BJ)": 0.42, "rev-vdW-DF2": 0.46, "RPBE": 0.39, "ωB97M-V": 0.4}, "agreement": "The slab's 4 methods with dispersion span 0.06 eV, or 13% of r²SCAN+rVV10's value.", "zero_point_term_to_add_eV": {"r²SCAN+rVV10": -0.02}}, {"quantity": "saddle's energy from the gas", "definition": "The energy of the saddle less that of the reactants apart. It's negative where the saddle lies below the gas's level.", "eV": {"r²SCAN+rVV10": -0.25, "HSE06-D3(BJ)": -0.38, "rev-vdW-DF2": -0.08, "RPBE": 0.51, "ωB97M-V": -0.16}, "agreement": "The slab's 4 methods with dispersion agree on the sign, and span 0.30 eV, or 120% of r²SCAN+rVV10's value. RPBE, without dispersion, has the opposite sign to r²SCAN+rVV10.", "zero_point_term_to_add_eV": {"r²SCAN+rVV10": 0.03}}, {"quantity": "reverse barrier", "definition": "The energy of the saddle less that of the path's end.", "eV": {"r²SCAN+rVV10": 1.66, "HSE06-D3(BJ)": 1.62, "rev-vdW-DF2": 1.59, "RPBE": 1.43, "ωB97M-V": 1.8}, "agreement": "The slab's 4 methods with dispersion span 0.21 eV, or 13% of r²SCAN+rVV10's value.", "zero_point_term_to_add_eV": {"r²SCAN+rVV10": -0.03}}, {"quantity": "largest rise", "definition": "Each method's own largest rise from one state to a later one, between the reactants and the products, among the states that it calculated. In r²SCAN+rVV10 it's from the path's start to the saddle.", "eV": {"r²SCAN+rVV10": 0.45, "HSE06-D3(BJ)": 0.42, "rev-vdW-DF2": 0.46, "RPBE": 0.51, "ωB97M-V": 0.4}, "agreement": "The slab's 4 methods with dispersion span 0.06 eV, or 13% of r²SCAN+rVV10's value.", "zero_point_term_to_add_eV": {"r²SCAN+rVV10": -0.02}}, {"quantity": "adsorption energy", "definition": "The energy of the path's start less that of the reactants apart. It's negative where the gas binds. In that state N7–Si97 formed already, though none of the step's bonds has parted. Only places near the reacting sites were searched.", "eV": {"r²SCAN+rVV10": -0.7, "HSE06-D3(BJ)": -0.79, "rev-vdW-DF2": -0.54, "RPBE": 0.12, "ωB97M-V": -0.56}, "agreement": "The slab's 4 methods with dispersion agree on the sign, and span 0.25 eV, or 36% of r²SCAN+rVV10's value. RPBE, without dispersion, has the opposite sign to r²SCAN+rVV10.", "zero_point_term_to_add_eV": {"r²SCAN+rVV10": 0.05}}, {"quantity": "reaction energy", "definition": "The energy of the path's end less that of the reactants apart. It's negative where the step releases energy. The product is the minimum in which this path ends, and may not be the lowest.", "eV": {"r²SCAN+rVV10": -1.91, "HSE06-D3(BJ)": -2.0, "rev-vdW-DF2": -1.67, "RPBE": -0.92, "ωB97M-V": -1.96}, "agreement": "The slab's 4 methods with dispersion agree on the sign, and span 0.33 eV, or 17% of r²SCAN+rVV10's value. RPBE, without dispersion, has the same sign as r²SCAN+rVV10.", "zero_point_term_to_add_eV": {"r²SCAN+rVV10": 0.06}}], "rate_constants": {"about": "log₁₀ of rates in s⁻¹ over one saddle at one site, by harmonic transition-state theory. Each takes its method's energies, and r²SCAN+rVV10's quantum vibrations of the atoms that the zero-point terms cover, with those under 50 cm⁻¹ raised to that. The spread is that of the methods with dispersion. It isn't the whole error, since tunnelling, other paths, anharmonic motion and the other atoms' entropy are left out. None is given where a barrier is too low for the theory, or from a molecule that the method binds by under 3kT. They haven't been checked against measurements, and aren't rates of growth or etching.", "tables": [{"of": "From the gas over the saddle. It's for a free site and an ideal gas at 1 Torr, and holds while adsorbed molecules mostly desorb again. None is given where they would mostly fill the site.", "rates": [{"celsius": 700, "log10_per_second": {"r²SCAN+rVV10": 3.1, "HSE06-D3(BJ)": 3.8, "rev-vdW-DF2": 2.2, "RPBE": -0.8, "ωB97M-V": 2.6}, "spread_in_decades": 1.6}, {"celsius": 900, "log10_per_second": {"r²SCAN+rVV10": 3.0, "HSE06-D3(BJ)": 3.5, "rev-vdW-DF2": 2.3, "RPBE": -0.3, "ωB97M-V": 2.6}, "spread_in_decades": 1.2}, {"celsius": 1100, "log10_per_second": {"r²SCAN+rVV10": 3.0, "HSE06-D3(BJ)": 3.4, "rev-vdW-DF2": 2.3, "RPBE": 0.2, "ωB97M-V": 2.6}, "spread_in_decades": 1.1}]}, {"of": "From the path's start over the saddle. The molecule can desorb instead, so this doesn't rank gases by how readily they react.", "rates": [{"celsius": 700, "log10_per_second": {"r²SCAN+rVV10": 10.6, "HSE06-D3(BJ)": 10.8, "rev-vdW-DF2": 10.6, "RPBE": null, "ωB97M-V": 10.9}, "spread_in_decades": 0.3}, {"celsius": 900, "log10_per_second": {"r²SCAN+rVV10": 11.0, "HSE06-D3(BJ)": 11.2, "rev-vdW-DF2": 11.0, "RPBE": null, "ωB97M-V": 11.2}, "spread_in_decades": 0.2}, {"celsius": 1100, "log10_per_second": {"r²SCAN+rVV10": 11.3, "HSE06-D3(BJ)": 11.4, "rev-vdW-DF2": 11.3, "RPBE": null, "ωB97M-V": 11.5}, "spread_in_decades": 0.2}]}, {"of": "Backwards from the path's end over the saddle.", "rates": [{"celsius": 700, "log10_per_second": {"r²SCAN+rVV10": 4.2, "HSE06-D3(BJ)": 4.4, "rev-vdW-DF2": 4.5, "RPBE": 5.4, "ωB97M-V": 3.4}, "spread_in_decades": 1.1}, {"celsius": 900, "log10_per_second": {"r²SCAN+rVV10": 5.6, "HSE06-D3(BJ)": 5.8, "rev-vdW-DF2": 5.9, "RPBE": 6.6, "ωB97M-V": 5.0}, "spread_in_decades": 0.9}, {"celsius": 1100, "log10_per_second": {"r²SCAN+rVV10": 6.6, "HSE06-D3(BJ)": 6.8, "rev-vdW-DF2": 6.9, "RPBE": 7.5, "ωB97M-V": 6.1}, "spread_in_decades": 0.8}]}]}, "states": {"about": "All of these are r²SCAN+rVV10's, unless a key names another method. An atom's number is its place in the cell, and a bonded neighbour is any atom within about 1.3 times the sum of the covalent radii, which at a saddle can be a mere contact. Energies count from the surface before the step, with any arriving gas far away. An imaginary wavenumber is from DFT's curvature along a direction that the optimiser's model gave, so its size is a lower limit. Stiff vibrations are the harmonic ones above 1300 cm⁻¹, of the atoms around the reacting bonds alone. A slab's gap and edges are those of the whole thin slab at its k-points, surface states and underside included, so they aren't the material's own. Those points omit Γ, so they can overstate even the slab's gap, and serve only to compare states. Where a molecule has no bound empty level, its LUMO is a state of its box. The dipole is the whole cell's, and is positive where its positive end is on top.", "in_order": [{"state": "the surface before the step", "is": "a minimum", "bonded_neighbours_Å": {"N7": "Ga5 1.83, Ga10 1.85, Ga25 1.92", "Ga10": "N12 1.83, N7 1.85, N24 1.92"}, "bader_charges_e": {"N7": -1.58, "Ga10": 1.57}, "gap_eV": {"r²SCAN+rVV10": 3.13, "HSE06-D3(BJ)": 3.98}, "band_edges_from_the_vacuum_eV": {"r²SCAN+rVV10": {"highest_filled": -6.19, "lowest_empty": -3.05}, "HSE06-D3(BJ)": {"highest_filled": -6.61, "lowest_empty": -2.63}}, "dipole_e_Å": 0.05}, {"state": "the arriving gas", "is": "a molecule of SiH₄", "lengths_Å": {"Si97–H98": 1.48}, "stiff_vibrations_per_cm": [2237, 2242, 2243, 2244], "bonded_neighbours_Å": {"Si97": "H100 1.48, H99 1.48, H98 1.48, H101 1.48", "H98": "Si97 1.48"}, "bader_charges_e": {"Si97": 2.77, "H98": -0.69}, "homo_lumo_gap_eV": {"r²SCAN+rVV10": 8.81, "HSE06-D3(BJ)": 9.0}}, {"state": "the path's start", "is": "a minimum", "energy_eV": -0.7, "lengths_Å": {"Si97–N7": 1.92, "H98–Ga10": 3.52, "Si97–H98": 1.5}, "stiff_vibrations_per_cm": [1675, 1735, 2060, 2135], "bonded_neighbours_Å": {"N7": "Ga5 1.91, Ga10 1.94, Ga25 2.02, Si97 1.92", "Ga10": "N12 1.81, N24 1.89, N7 1.94", "Si97": "H98 1.50, H99 1.51, H101 1.58, H100 1.64, N7 1.92", "H98": "Si97 1.50"}, "bader_charges_e": {"N7": -1.77, "Ga10": 1.54, "Si97": 2.83, "H98": -0.69, "sum over the atoms from the gas": 0.18}, "gap_eV": {"r²SCAN+rVV10": 2.99, "HSE06-D3(BJ)": 3.84}, "dipole_e_Å": -0.01, "other_bonds_since_the_reactants": "Ga9–H101 and Ga13–H100 formed"}, {"state": "the saddle", "is": "a saddle", "energy_eV": -0.25, "lengths_Å": {"Si97–N7": 1.93, "H98–Ga10": 2.13, "Si97–H98": 1.58}, "angles_deg": {"H98–Si97–N7": 84, "Si97–H98–Ga10": 94}, "imaginary_wavenumber_per_cm": 161, "stiff_vibrations_per_cm": [1558, 1695, 2056, 2137], "bonded_neighbours_Å": {"N7": "Ga5 1.89, Ga10 1.95, Ga25 1.95, Si97 1.93", "Ga10": "N12 1.83, N24 1.89, N7 1.95", "Si97": "H101 1.50, H99 1.51, H98 1.58, H100 1.64, N7 1.93", "H98": "Si97 1.58"}, "bader_charges_e": {"N7": -1.79, "Ga10": 1.57, "Si97": 2.84, "H98": -0.68, "sum over the atoms from the gas": 0.17}, "gap_eV": {"r²SCAN+rVV10": 2.98, "HSE06-D3(BJ)": 3.82}, "dipole_e_Å": -0.09, "other_bonds_since_the_reactants": "Ga13–H100 formed"}, {"state": "the path's end", "is": "a minimum", "energy_eV": -1.91, "lengths_Å": {"Si97–N7": 1.72, "H98–Ga10": 1.54, "Si97–H98": 3.4}, "stiff_vibrations_per_cm": [1991, 1997, 2085, 2244], "bonded_neighbours_Å": {"N7": "Si97 1.72, Ga5 1.90, Ga25 1.99, Ga10 2.16", "Ga10": "H98 1.54, N12 1.87, N24 1.98, N7 2.16", "Si97": "H99 1.48, H100 1.50, H101 1.52, N7 1.72", "H98": "Ga10 1.54"}, "bader_charges_e": {"N7": -1.93, "Ga10": 1.49, "Si97": 2.88, "H98": -0.37, "sum over the atoms from the gas": 0.45}, "gap_eV": {"r²SCAN+rVV10": 2.73, "HSE06-D3(BJ)": 3.59}, "dipole_e_Å": 0.14}]}, "structures": {"about": "Positions in Å of the reacting groups and the atoms that hold them, with the vacuum along +z. The slab is periodic in its plane, so two bonded atoms may be printed a cell apart. The minima and saddles are r²SCAN+rVV10's.", "the path's start": "Ga5 4.73 2.71 13.45; N7 4.50 4.59 13.71; Ga9 0.84 5.27 13.55; Ga10 6.26 5.36 13.43; N12 6.43 7.15 13.63; Ga13 4.67 7.83 13.60; N24 7.32 4.54 12.09; Ga25 3.61 5.23 12.01; Si97 3.54 5.22 15.25; H98 4.31 4.31 16.16; H99 2.76 5.98 16.28; H100 4.02 6.73 14.82; H101 2.21 4.59 14.69", "the saddle": "Ga5 4.76 2.72 13.44; N7 4.57 4.59 13.64; Ga9 0.72 5.32 13.45; Ga10 6.37 5.32 13.49; N12 6.44 7.14 13.62; Ga13 4.68 7.81 13.59; N24 7.34 4.53 12.07; Ga25 3.62 5.23 12.06; Si97 4.43 5.28 15.43; H98 5.95 4.87 15.53; H99 4.56 6.10 16.69; H100 3.90 6.68 14.75; H101 3.36 4.33 15.85", "the path's end": "Ga5 4.77 2.68 13.42; N7 4.52 4.54 13.68; Ga9 0.77 5.32 13.48; Ga10 6.55 5.25 13.80; N12 6.41 7.11 13.62; Ga13 4.76 7.88 13.46; N24 7.31 4.56 12.11; Ga25 3.65 5.22 12.02; Si97 3.68 5.10 15.08; H98 7.04 4.61 15.11; H99 4.18 4.53 16.35; H100 3.74 6.60 15.13; H101 2.20 4.78 15.00"}, "run_times": ["relaxations with the learned potential PET-MAD and D3(BJ) (96 atoms): 20 s on 8 vCPUs (Intel Xeon).", "search for the step's paths with the learned potential PET-MAD and D3(BJ) (101 atoms): 2,435 s on 16 vCPUs (Intel Xeon).", "r²SCAN+rVV10 relaxation in our DFT code, with the learned potential PET-MAD choosing the steps, 4 runs (96 to 101 atoms): 49 to 184 s each on 16 vCPUs (AMD EPYC, Intel Xeon).", "r²SCAN+rVV10 single point in our DFT code, with a search for lower electronic states, 7 runs (96 to 101 atoms): 91 to 388 s each on 16 vCPUs (AMD EPYC, Intel Xeon).", "r²SCAN+rVV10 relaxation of a molecule in our DFT code, with the learned potential PET-MAD choosing the steps (5 atoms): 19 s on 8 vCPUs (AMD EPYC).", "r²SCAN+rVV10 single point of a molecule in our DFT code, with a search for lower electronic states (5 atoms): 20 s on 8 vCPUs (AMD EPYC).", "r²SCAN+rVV10 search for saddles and their ends in our DFT code, with the learned potential PET-MAD choosing the steps (101 atoms): 614 s on 16 vCPUs (AMD EPYC).", "rev-vdW-DF2 single point of a molecule in our DFT code, with a search for lower electronic states (5 atoms): 10 s on 8 vCPUs (AMD EPYC).", "RPBE single point of a molecule in our DFT code, with a search for lower electronic states (5 atoms): 6 s on 8 vCPUs (AMD EPYC).", "HSE06-D3(BJ) single point of a molecule in our DFT code, with a search for lower electronic states (5 atoms): 15 s on 8 vCPUs (AMD EPYC).", "ωB97M-V single point of a molecule in our DFT code, with a search for lower electronic states (5 atoms): 37 s on 8 vCPUs (AMD EPYC).", "rev-vdW-DF2 single point in our DFT code, with a search for lower electronic states (96 atoms): 62 s on 16 vCPUs (AMD EPYC).", "RPBE single point in our DFT code, with a search for lower electronic states (96 atoms): 54 s on 16 vCPUs (AMD EPYC).", "HSE06-D3(BJ) single point in our DFT code, with a search for lower electronic states (96 atoms): 21 s on one H100.", "ωB97M-V single point in our DFT code, with a search for lower electronic states (96 atoms): 49 s on one H200.", "rev-vdW-DF2 single points on 3 structures in our DFT code, with a search for lower electronic states (101 atoms): 596 s on 16 vCPUs (Intel Xeon).", "RPBE single points on 3 structures in our DFT code, with a search for lower electronic states (101 atoms): 229 s on 16 vCPUs (AMD EPYC).", "HSE06-D3(BJ) single points on 3 structures in our DFT code, with a search for lower electronic states (101 atoms): 2,020 s on 16 vCPUs (Intel Xeon).", "ωB97M-V single points on 3 structures in our DFT code, with a search for lower electronic states (101 atoms): 7,315 s on 16 vCPUs (AMD EPYC).", "r²SCAN+rVV10 force constants by finite differences in our DFT code, 4 runs (96 to 101 atoms): 508 to 1,063 s each on 16 vCPUs (AMD EPYC, Intel Xeon).", "r²SCAN+rVV10 force constants by finite differences in our DFT code (5 atoms): 48 s on 8 vCPUs (AMD EPYC)."]}